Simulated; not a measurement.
{"series": "The Mg–Pd system: Hall coefficients", "what_changes": "the structure, and the share of Pd where the formulas differ", "about": "These values are gathered from the members' own records, and the series may have further members that aren't given here. A pair of members is compared in the methods that have both. The methods disagree on it if two put it in opposite orders, each by more than any stated margin, and it's otherwise too close to tell if one is within that margin. Signs are counted likewise. A percentage is null where the mean size is within the margin. Agreement between methods doesn't show that they're right.", "quantities": [{"quantity": "the mean weak-field Hall coefficient at 295 K, for equal mean free paths, in 1e-10 m³/C", "methods_and_checks": ["Plane-wave PAW DFT, on perfect crystals at zero pressure, some of which may really be disordered, or stable only at another pressure or temperature. The main method is r²SCAN. Every method takes the main one's 0 K lattice. The transport is semiclassical, and the scattering isn't calculated: all states are assumed to have equal paths. The mean is a third of the Hall tensor's trace, and is negative for electrons. Our Hall coefficients missed their lab check, which was fixed beforehand for equal paths. In 15 nonmagnetic compounds at room temperature, two of them silicides and none an aluminide, the main method's differed from the measured ones by a median 59%, with one sign wrong, and 5 of 14 elements' signs were wrong too. For equal times the compounds' differed by 57%, with no sign wrong. With the phonons' own scattering they differed by 39%, with no sign wrong, in the 14 that gave a value. Most of the measurements are of films or were read off figures, and three doubtful ones were left out. Other studies of three of our worst misses, which we looked for only afterwards, differ from those used by up to tenfold and lie nearer to ours, so these figures may overstate our errors up to twofold."], "members": [{"member": "Mg3Pd (P6_3/mmc)", "note": "In HSE06 the program warned of a possible lower state, with a gap or unpaired spins, though true metals can get that warning too. None was searched for. For a field along at least one axis, the Hall coefficient's sign depends on the scattering. In r²SCAN its bands' parts of the mean Hall coefficient for equal paths nearly cancel, so unequal scattering could change even its sign.", "r²SCAN": 0.104, "PBEsol": 0.033, "LAK": 0.125, "HSE06": 0.049, "r²SCAN with spin–orbit coupling": -0.044}, {"member": "Mg3Pd (P6_3cm)", "note": "In HSE06 the program warned of a possible lower state, with a gap or unpaired spins, though true metals can get that warning too. None was searched for. In r²SCAN its bands' parts of the mean Hall coefficient for equal paths nearly cancel, so unequal scattering could change even its sign. There's no value in r²SCAN with spin–orbit coupling.", "r²SCAN": 0.367, "PBEsol": 0.249, "LAK": 0.139, "HSE06": 0.295}, {"member": "Mg2Pd (Fd-3m)", "note": "In HSE06 the program warned of a possible lower state, with a gap or unpaired spins, though true metals can get that warning too. None was searched for. In r²SCAN its bands' parts of the mean Hall coefficient for equal paths nearly cancel, so unequal scattering could change even its sign. In r²SCAN with spin–orbit coupling the run for a better Hall tensor at 295 K gave no value, so it's that of the program's orbits, and may be 10% off or much more. In HSE06 the Hall tensor's terms change sharply with energy, which our row of energies may not resolve, so at 295 K it may be 10% off or more.", "r²SCAN": -0.7, "PBEsol": -1.27, "LAK": 0.863, "HSE06": -0.877, "r²SCAN with spin–orbit coupling": -0.341}, {"member": "MgPd (Pm-3m)", "note": "Its lattice has imaginary harmonic phonons at 295 K in r²SCAN, PBEsol and RPBE, of up to 1.9i meV. Whether the real crystal keeps this structure wasn't calculated.", "r²SCAN": -0.558, "PBEsol": -0.573, "LAK": -0.559, "HSE06": -0.604, "r²SCAN with spin–orbit coupling": -0.622}, {"member": "MgPd2 (Pnma)", "note": "In r²SCAN its ρλ differs 2-fold between directions, so a polycrystal's Hall coefficient can lie far from this mean.", "r²SCAN": -3.23, "PBEsol": -3.28, "LAK": -3.16, "HSE06": -3.0, "r²SCAN with spin–orbit coupling": -3.34}, {"member": "MgPd3 (I4/mmm)", "note": "In HSE06 the program warned of a possible lower state, with a gap or unpaired spins, though true metals can get that warning too. None was searched for. The mean Hall coefficient's sign depends on the scattering: r²SCAN's for equal paths is the opposite of that for equal times, and so may be wrong. In r²SCAN its bands' parts of the mean Hall coefficient for equal paths nearly cancel, so unequal scattering could change even its sign.", "r²SCAN": 0.624, "PBEsol": 0.935, "LAK": 0.474, "HSE06": 0.307, "r²SCAN with spin–orbit coupling": 0.47}, {"member": "MgPd3 (Pm-3m)", "note": "In HSE06 the program warned of a possible lower state, with a gap or unpaired spins, though true metals can get that warning too. None was searched for. In r²SCAN its bands' parts of the mean Hall coefficient for equal paths nearly cancel, so unequal scattering could change even its sign.", "r²SCAN": -0.242, "PBEsol": -0.173, "LAK": -0.228, "HSE06": -0.369, "r²SCAN with spin–orbit coupling": -0.329}], "agreement": {"margin": 0.05, "all methods": {"on_each_member's_sign": {"agree": 5, "disagree": 1, "too_close_to_tell": 1}, "on_each_pair's_order": {"agree": 14, "disagree": 5, "too_close_to_tell": 2}}, "PBEsol against r²SCAN": {"on_each_member's_sign": {"agree": 6, "disagree": 0, "too_close_to_tell": 1}, "on_each_pair's_order": {"agree": 21, "disagree": 0}, "mean_difference": -0.0634, "mean_absolute_difference_as_percent_of_the_mean_size": 20.7, "mean_absolute_difference_in_changes_between_members_as_percent_of_their_mean_size": 21.4}, "LAK against r²SCAN": {"on_each_member's_sign": {"agree": 6, "disagree": 1}, "on_each_pair's_order": {"agree": 15, "disagree": 5, "too_close_to_tell": 1}, "mean_difference": 0.184, "mean_absolute_difference_as_percent_of_the_mean_size": 35.1, "mean_absolute_difference_in_changes_between_members_as_percent_of_their_mean_size": 40.6}, "HSE06 against r²SCAN": {"on_each_member's_sign": {"agree": 6, "disagree": 0, "too_close_to_tell": 1}, "on_each_pair's_order": {"agree": 20, "disagree": 0, "too_close_to_tell": 1}, "mean_difference": -0.0806, "mean_absolute_difference_as_percent_of_the_mean_size": 17.6, "mean_absolute_difference_in_changes_between_members_as_percent_of_their_mean_size": 13.8}, "r²SCAN with spin–orbit coupling against r²SCAN": {"on_each_member's_sign": {"agree": 5, "disagree": 0, "too_close_to_tell": 1}, "on_each_pair's_order": {"agree": 13, "disagree": 1, "too_close_to_tell": 1}, "mean_difference": -0.034, "mean_absolute_difference_as_percent_of_the_mean_size": 16.9, "mean_absolute_difference_in_changes_between_members_as_percent_of_their_mean_size": 12.9}}}, {"quantity": "the mean weak-field Hall coefficient at 295 K, for equal relaxation times, in 1e-10 m³/C", "methods_and_checks": ["Plane-wave PAW DFT, on perfect crystals at zero pressure, some of which may really be disordered, or stable only at another pressure or temperature. The main method is r²SCAN. Every method takes the main one's 0 K lattice. The transport is semiclassical, and the scattering isn't calculated: all states are assumed to have equal times. The mean is a third of the Hall tensor's trace, and is negative for electrons. Our Hall coefficients missed their lab check, which was fixed beforehand for equal paths. In 15 nonmagnetic compounds at room temperature, two of them silicides and none an aluminide, the main method's differed from the measured ones by a median 59%, with one sign wrong, and 5 of 14 elements' signs were wrong too. For equal times the compounds' differed by 57%, with no sign wrong. With the phonons' own scattering they differed by 39%, with no sign wrong, in the 14 that gave a value. Most of the measurements are of films or were read off figures, and three doubtful ones were left out. Other studies of three of our worst misses, which we looked for only afterwards, differ from those used by up to tenfold and lie nearer to ours, so these figures may overstate our errors up to twofold."], "members": [{"member": "Mg3Pd (P6_3/mmc)", "note": "In HSE06 the program warned of a possible lower state, with a gap or unpaired spins, though true metals can get that warning too. None was searched for. For a field along at least one axis, the Hall coefficient's sign depends on the scattering. In r²SCAN its bands' parts of the mean Hall coefficient for equal paths nearly cancel, so unequal scattering could change even its sign.", "r²SCAN": 0.513, "PBEsol": 0.455, "LAK": 0.445, "HSE06": 0.334, "r²SCAN with spin–orbit coupling": 0.466}, {"member": "Mg3Pd (P6_3cm)", "note": "In HSE06 the program warned of a possible lower state, with a gap or unpaired spins, though true metals can get that warning too. None was searched for. In r²SCAN its bands' parts of the mean Hall coefficient for equal paths nearly cancel, so unequal scattering could change even its sign. There's no value in r²SCAN with spin–orbit coupling.", "r²SCAN": 1.44, "PBEsol": 1.17, "LAK": 1.37, "HSE06": 1.11}, {"member": "Mg2Pd (Fd-3m)", "note": "In HSE06 the program warned of a possible lower state, with a gap or unpaired spins, though true metals can get that warning too. None was searched for. In r²SCAN its bands' parts of the mean Hall coefficient for equal paths nearly cancel, so unequal scattering could change even its sign. In r²SCAN with spin–orbit coupling the run for a better Hall tensor at 295 K gave no value, so it's that of the program's orbits, and may be 10% off or much more. In HSE06 the Hall tensor's terms change sharply with energy, which our row of energies may not resolve, so at 295 K it may be 10% off or more.", "r²SCAN": -2.46, "PBEsol": -2.41, "LAK": -1.81, "HSE06": -2.89, "r²SCAN with spin–orbit coupling": -2.39}, {"member": "MgPd (Pm-3m)", "note": "Its lattice has imaginary harmonic phonons at 295 K in r²SCAN, PBEsol and RPBE, of up to 1.9i meV. Whether the real crystal keeps this structure wasn't calculated.", "r²SCAN": -0.17, "PBEsol": -0.169, "LAK": -0.06, "HSE06": -0.198, "r²SCAN with spin–orbit coupling": -0.322}, {"member": "MgPd2 (Pnma)", "note": "In r²SCAN its ρλ differs 2-fold between directions, so a polycrystal's Hall coefficient can lie far from this mean.", "r²SCAN": -3.46, "PBEsol": -3.51, "LAK": -3.25, "HSE06": -3.07, "r²SCAN with spin–orbit coupling": -3.48}, {"member": "MgPd3 (I4/mmm)", "note": "In HSE06 the program warned of a possible lower state, with a gap or unpaired spins, though true metals can get that warning too. None was searched for. The mean Hall coefficient's sign depends on the scattering: r²SCAN's for equal paths is the opposite of that for equal times, and so may be wrong. In r²SCAN its bands' parts of the mean Hall coefficient for equal paths nearly cancel, so unequal scattering could change even its sign.", "r²SCAN": -3.07, "PBEsol": -2.6, "LAK": -3.15, "HSE06": -3.12, "r²SCAN with spin–orbit coupling": -2.75}, {"member": "MgPd3 (Pm-3m)", "note": "In HSE06 the program warned of a possible lower state, with a gap or unpaired spins, though true metals can get that warning too. None was searched for. In r²SCAN its bands' parts of the mean Hall coefficient for equal paths nearly cancel, so unequal scattering could change even its sign.", "r²SCAN": -1.66, "PBEsol": -1.47, "LAK": -1.69, "HSE06": -1.6, "r²SCAN with spin–orbit coupling": -1.61}], "agreement": {"margin": 0.05, "all methods": {"on_each_member's_sign": {"agree": 7, "disagree": 0}, "on_each_pair's_order": {"agree": 20, "disagree": 0, "too_close_to_tell": 1}}, "PBEsol against r²SCAN": {"on_each_member's_sign": {"agree": 7, "disagree": 0}, "on_each_pair's_order": {"agree": 21, "disagree": 0}, "mean_difference": 0.0476, "mean_absolute_difference_as_percent_of_the_mean_size": 8.5, "mean_absolute_difference_in_changes_between_members_as_percent_of_their_mean_size": 11.7}, "LAK against r²SCAN": {"on_each_member's_sign": {"agree": 7, "disagree": 0}, "on_each_pair's_order": {"agree": 21, "disagree": 0}, "mean_difference": 0.103, "mean_absolute_difference_as_percent_of_the_mean_size": 9.5, "mean_absolute_difference_in_changes_between_members_as_percent_of_their_mean_size": 12.1}, "HSE06 against r²SCAN": {"on_each_member's_sign": {"agree": 7, "disagree": 0}, "on_each_pair's_order": {"agree": 20, "disagree": 0, "too_close_to_tell": 1}, "mean_difference": -0.081, "mean_absolute_difference_as_percent_of_the_mean_size": 11.5, "mean_absolute_difference_in_changes_between_members_as_percent_of_their_mean_size": 14.0}, "r²SCAN with spin–orbit coupling against r²SCAN": {"on_each_member's_sign": {"agree": 6, "disagree": 0}, "on_each_pair's_order": {"agree": 15, "disagree": 0}, "mean_difference": 0.0368, "mean_absolute_difference_as_percent_of_the_mean_size": 5.8, "mean_absolute_difference_in_changes_between_members_as_percent_of_their_mean_size": 9.5}}}, {"quantity": "the transverse magnetoresistance at 295 K, in 10 T and for a path of 10 nm, in %", "methods_and_checks": ["Plane-wave PAW DFT, on perfect crystals at zero pressure, some of which may really be disordered, or stable only at another pressure or temperature. The main method is r²SCAN. Every method takes the main one's 0 K lattice. The transport is semiclassical, and the scattering isn't calculated: all states are assumed to have equal paths. It's a mean over three axes at right angles, and has no lab check."], "members": [{"member": "Mg3Pd (P6_3/mmc)", "note": "In HSE06 the program warned of a possible lower state, with a gap or unpaired spins, though true metals can get that warning too. None was searched for.", "r²SCAN": 2.8, "PBEsol": 2.7, "LAK": 2.9, "HSE06": 2.9, "r²SCAN with spin–orbit coupling": 3.3}, {"member": "Mg3Pd (P6_3cm)", "note": "In HSE06 the program warned of a possible lower state, with a gap or unpaired spins, though true metals can get that warning too. None was searched for. There's no value in r²SCAN with spin–orbit coupling.", "r²SCAN": 11.0, "PBEsol": 11.0, "LAK": 11.0, "HSE06": 11.0}, {"member": "Mg2Pd (Fd-3m)", "note": "In HSE06 the program warned of a possible lower state, with a gap or unpaired spins, though true metals can get that warning too. None was searched for.", "r²SCAN": 11.0, "PBEsol": 13.0, "LAK": 11.0, "HSE06": 11.0, "r²SCAN with spin–orbit coupling": 11.0}, {"member": "MgPd (Pm-3m)", "note": "Its lattice has imaginary harmonic phonons at 295 K in r²SCAN, PBEsol and RPBE, of up to 1.9i meV. Whether the real crystal keeps this structure wasn't calculated.", "r²SCAN": 1.8, "PBEsol": 1.8, "LAK": 1.5, "HSE06": 1.7, "r²SCAN with spin–orbit coupling": 1.6}, {"member": "MgPd2 (Pnma)", "r²SCAN": 2.5, "PBEsol": 2.4, "LAK": 2.7, "HSE06": 2.9, "r²SCAN with spin–orbit coupling": 3.0}, {"member": "MgPd3 (I4/mmm)", "note": "In HSE06 the program warned of a possible lower state, with a gap or unpaired spins, though true metals can get that warning too. None was searched for.", "r²SCAN": 2.6, "PBEsol": 2.7, "LAK": 2.6, "HSE06": 2.5, "r²SCAN with spin–orbit coupling": 2.2}, {"member": "MgPd3 (Pm-3m)", "note": "In HSE06 the program warned of a possible lower state, with a gap or unpaired spins, though true metals can get that warning too. None was searched for.", "r²SCAN": 2.0, "PBEsol": 2.0, "LAK": 2.1, "HSE06": 2.1, "r²SCAN with spin–orbit coupling": 1.9}], "agreement": {"margin": 0.01, "all methods": {"on_each_member's_sign": {"agree": 7, "disagree": 0}, "on_each_pair's_order": {"agree": 17, "disagree": 1, "too_close_to_tell": 3}}, "PBEsol against r²SCAN": {"on_each_member's_sign": {"agree": 7, "disagree": 0}, "on_each_pair's_order": {"agree": 19, "disagree": 0, "too_close_to_tell": 2}, "mean_difference": 0.271, "mean_absolute_difference_as_percent_of_the_mean_size": 6.8, "mean_absolute_difference_in_changes_between_members_as_percent_of_their_mean_size": 14.6}, "LAK against r²SCAN": {"on_each_member's_sign": {"agree": 7, "disagree": 0}, "on_each_pair's_order": {"agree": 19, "disagree": 1, "too_close_to_tell": 1}, "mean_difference": 0.0143, "mean_absolute_difference_as_percent_of_the_mean_size": 2.1, "mean_absolute_difference_in_changes_between_members_as_percent_of_their_mean_size": 3.9}, "HSE06 against r²SCAN": {"on_each_member's_sign": {"agree": 7, "disagree": 0}, "on_each_pair's_order": {"agree": 18, "disagree": 1, "too_close_to_tell": 2}, "mean_difference": 0.0571, "mean_absolute_difference_as_percent_of_the_mean_size": 2.4, "mean_absolute_difference_in_changes_between_members_as_percent_of_their_mean_size": 4.4}, "r²SCAN with spin–orbit coupling against r²SCAN": {"on_each_member's_sign": {"agree": 6, "disagree": 0}, "on_each_pair's_order": {"agree": 14, "disagree": 1}, "mean_difference": 0.05, "mean_absolute_difference_as_percent_of_the_mean_size": 7.5, "mean_absolute_difference_in_changes_between_members_as_percent_of_their_mean_size": 13.8}}}]}